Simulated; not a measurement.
{"formula": "ZnSe", "space_group": "F-43m", "property": "relaxed structure and ground state", "method": {"name": "r²SCAN-L", "program": "VASP 6.6.1", "in_general": "The crystal is relaxed with density functional theory in VASP, a plane-wave PAW code, using r²SCAN-L, a meta-GGA functional that takes the density's Laplacian in place of the orbitals' kinetic energy, with spin. DFT starts from a learned potential's guess (PET-MAD or PET-OMat) where that lies near the starting structure, and from the starting structure too where the guess goes far. A few collinear magnetic orders are tried wherever a moment survives, and the relaxation keeps the starting symmetry unless such an order lowers it. All this is at 0 K, for perfectly ordered crystals, without zero-point energy, spin–orbit coupling, a Hubbard U or long-range dispersion forces. VASP gives the energies, forces and stresses, and our own optimiser moves the atoms and the cell, with the stress corrected for the finite cutoff. With moments it converges badly in VASP at these settings. In our tests on 16 small magnets a tenth of its runs failed, and only four crystals had a result after four or more hours on 16 CPUs. Four elements that it doesn't take here converged in it to energies that seem too low by over 0.1 eV per atom, and a compound could do the same.", "caveats": ["In our tests this functional took one or more elements, which it isn't run on, to energies that seem too low by over 0.1 eV per atom. A compound could do the same."]}, "structure": {"cell": {"a": 5.681}, "sites": [["Zn", "4a", 0, 0, 0], ["Se", "4c", 0.25, 0.25, 0.25]], "relaxed_in": "r²SCAN-L", "starting_structure": "a measured one from the Crystallography Open Database", "before_relaxation": {"space_group": "F-43m", "cell": {"a": 5.668}, "sites": [["Zn", "4a", 0, 0, 0], ["Se", "4c", 0.25, 0.25, 0.25]]}}, "values": {"volume_Å3_per_atom": 22.91, "density_g_per_cm3": 5.23, "formation_energy_eV_per_atom": -0.796, "band_gap_eV": 1.57, "least_direct_gap_eV": 1.57, "magnetic_order": "none"}, "measured": ["Measured at an unlisted temperature: a = 5.668 Å (Wyckoff, Crystal Structures, volume 1, 1963; COD 9008857). The relaxed volume is 0.7% larger."], "notes_on_the_results": {"notes": ["Relaxed ZnSe: space group F-43m, 2 atoms in the primitive cell, 22.91 Å³ per atom, 5.23 g/cm³", "Neighbours: Zn has 4 Se at 2.46 Å [ZnSe₄ tetrahedron]. Se has 4 Zn at 2.46 Å.", "Formation energy: −0.796 eV per atom, from hcp Zn (space group P6_3/mmc) and trigonal Se (space group P3_121).", "Magnetism: no moments survive from a start with parallel spins.", "Band gap (r²SCAN-L): 1.57 eV, direct, at Γ."]}, "run_times": {"this_calculation": ["VASP, r²SCAN-L single point, 2 runs (2 atoms): 16 s (5×5×5 k-mesh, spin-polarised, light settings) and 33 s (432 k-points) on 4 vCPUs.", "The learned potential PET-OMat, finite-difference Hessian to precondition DFT's relaxation (2 atoms): 11 s on 4 vCPUs (AMD EPYC).", "VASP, r²SCAN-L relaxation (2 atoms, 5×5×5 k-mesh, 3 steps): 46 s on 4 vCPUs (Intel Xeon).", "VASP, r²SCAN-L single point with band energies (2 atoms, 6×6×6 k-mesh, bands at 53 k-points): 58 s on 4 vCPUs (AMD EPYC).", "Together these used 11 vCPU-minutes."]}}